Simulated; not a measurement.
{"formula": "Sr2MgRh4P3", "space_group": "P-4m2", "property": "Bader charges", "method": {"name": "r²SCAN, with Bader's analysis of the density", "program": "our DFT code", "known_error": "In our tests on over 100 crystals, our DFT code's and VASP's mean charges of an element differed by 0.01 e in the median, and by about 0.3 e at most, in perchlorates, where our DFT code's match a calculation with all the electrons."}, "notes": ["Sites are numbered by element in the order of the structure's list, and are given only where an element's atoms differ by 0.05 e or more.", "A Bader charge is not an oxidation state: in a salt it's usually smaller, and in an alloy it also counts how the atoms share the space.", "Our own script averages the atoms' charges, and gives any maximum of the density on a bond between two like atoms of a non-metal or metalloid to those atoms.", "Electrons between the atoms, as in an electride, count as an atom's unless the density has a maximum there."], "values": {"mean_charges_e": {"Sr": 1.36, "Mg": 1.55, "Rh": -0.63, "P": -0.59}, "charges_of_unlike_sites_e": {"Rh1": -0.22, "Rh2": -0.24, "Rh3": -1.02, "P1": -0.94, "P2": -0.41}, "mean_basin_volumes_Å3": {"Sr": 16.4, "Mg": 5.8, "Rh": 20.0, "P": 18.1}}, "structure": {"cell": {"a": 4.113, "c": 10.217}, "sites": [["Sr", "2g", 0, 0.5, 0.2508], ["Mg", "1a", 0, 0, 0], ["Rh", "1c", 0.5, 0.5, 0.5], ["Rh", "1d", 0, 0, 0.5], ["Rh", "2g", 0, 0.5, 0.8549], ["P", "1b", 0.5, 0.5, 0], ["P", "2g", 0, 0.5, 0.6281]], "relaxed_in": "r²SCAN", "starting_structure": "a calculated one from the Alexandria database"}, "ground_state": {"method": "r²SCAN", "program": "our DFT code", "energy_above_hull_meV_per_atom": 101, "magnetic_order": "none"}, "run_times": {"this_property": ["Our DFT code, r²SCAN single point with Bader charges (10 atoms, 486 k-points): 51 s on 4 vCPUs (Intel Xeon)."]}}